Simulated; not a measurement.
{"formula": "Sr2CaSe3", "space_group": "P-3m1", "property": "lattice thermal conductivity", "of": {"temperature_K": 600}, "method": {"name": "the phonons' Boltzmann equation with three-phonon, four-phonon and isotope scattering, and wave-like tunnelling between branches, on forces from r²SCAN+rVV10", "program": "The DFT code, phono3py 4.13 and FourPhonon 1.3, with our own scripts for the force constants", "known_error": "In our test of r²SCAN near 300 K on 44 crystals that are bonded in three dimensions, it lay typically 13% above single crystals' measured values and 50% above polycrystals', and one in ten was off by a factor of 2."}, "notes": ["Sr and Ca are ordered here on sites with like surroundings, over which a real sample may mix them at random. The conductivity is the ordered model's. Scattering by disorder is left out, so the disordered alloy's may be several times lower, above all where it mixes unlike masses.", "The conductivity is a mean over directions, for the perfect lattice as it is at 0 K, whether or not that survives to this temperature.", "The force constants were fitted to the forces in 124 randomly displaced supercells, with Born charges found by perturbation theory with r²SCAN.", "The strongest bonds set the cubic forces' share, which says little of a loosely held atom.", "The carriers' medians are weighted by the heat that each mode carries, and that of the free path needn't be the product of the other two. These medians follow whichever modes still carry the heat, so more scattering can raise them.", "Branches are counted from the lowest at each wavevector.", "The phonons' mesh has 2,023 wavevectors, and a listed mode's share of the heat is that of all its equivalent wavevectors together. The modes nearest Γ also stand for the longer waves that the mesh misses, so their shares, and those of the lowest frequencies, depend on the mesh. The four-phonon rates are sampled at random, so the lifetime and share of a mode that is scattered mostly that way can be far off.", "Tunnelling between branches is in the conductivity, and is left out of the shares of the heat and of the medians.", "An element's sites are numbered in the order in which the structure lists them.", "Wavevectors q are in the reciprocal axes of the conventional cell.", "The remaining notes are on the crystal's structure and ground state.", "The gap in r²SCAN+rVV10 is typically 20 to 30% too narrow, by our tests."], "structure": {"cell": {"a": 4.334, "c": 10.627}, "sites": [["Sr", "2d", "1/3", "2/3", 0.328], ["Ca", "1a", 0, 0, 0], ["Se", "1b", 0, 0, 0.5], ["Se", "2d", "1/3", "2/3", 0.8446]], "relaxed_in": "r²SCAN+rVV10", "starting_structure": "a calculated one from the Open Quantum Materials Database"}, "values": {"conductivity_W_per_m_K": 4.1, "conductivity_by_axis_W_per_m_K": {"a": 4.1, "b": 4.1, "c": 4.1}, "isotopically_pure_conductivity_W_per_m_K": 4.2, "conductivity_in_100_nm_grains_W_per_m_K": 3.3, "conductivity_by_axis_within_one_100_nm_grain_W_per_m_K": {"a": 3.4, "b": 3.4, "c": 3.1}, "frequency_below_which_heat_is_carried_in_100_nm_grains_cm-1": {"50%": 79, "90%": 128}, "percent_of_heat_by_the_lowest_three_branches_in_100_nm_grains": 54, "lattice_thermal_diffusivity_mm2_per_s": 2.9, "isochoric_heat_capacity_MJ_per_m3_K": 1.42, "heat_carriers": {"median_free_path_nm": 14, "median_speed_km_per_s": 2.1, "median_lifetime_ps": 6.4, "percent_of_heat_capacity_that_carries_half_the_heat": 5.4}, "frequency_below_which_heat_is_carried_cm-1": {"50%": 72, "90%": 124}, "percent_of_heat_by_frequency_cm-1": {"0 to 20": 8, "20 to 40": 14, "40 to 60": 16, "60 to 80": 21, "80 to 100": 19, "100 to 120": 10, "120 to 140": 8, "over 140": 4}, "percent_of_heat_by_branch": {"1": 25, "2": 18, "3": 17, "4": 7, "5": 8, "6": 7, "7 to 18": 17}, "modes_that_carry_the_most_heat": [{"branch": 2, "at": "q = (1/17, 0, 1/7)", "equivalent_wavevectors": 6, "frequency_cm-1": 16, "speed_km_per_s": 2.3, "lifetime_ps": 150, "percent_of_heat": 2.2}, {"branch": 1, "at": "q = (1/17, 0, 1/7)", "equivalent_wavevectors": 6, "frequency_cm-1": 16, "speed_km_per_s": 2.3, "lifetime_ps": 130, "percent_of_heat": 2.1}, {"branch": 1, "at": "q = (1/17, 1/17, 0)", "equivalent_wavevectors": 6, "frequency_cm-1": 21, "speed_km_per_s": 2.3, "lifetime_ps": 140, "percent_of_heat": 1.9}, {"branch": 3, "at": "q = (0, 0, 1/7)", "equivalent_wavevectors": 2, "frequency_cm-1": 19, "speed_km_per_s": 4.3, "lifetime_ps": 90, "percent_of_heat": 1.8}, {"branch": 1, "at": "q = (2/17, 1/17, 1/7)", "equivalent_wavevectors": 12, "frequency_cm-1": 33, "speed_km_per_s": 2.2, "lifetime_ps": 52, "percent_of_heat": 1.0}, {"branch": 3, "at": "q = (1/17, 0, 0)", "equivalent_wavevectors": 6, "frequency_cm-1": 24, "speed_km_per_s": 4.7, "lifetime_ps": 13, "percent_of_heat": 1.0}, {"branch": 3, "at": "q = (0, 1/17, 1/7)", "equivalent_wavevectors": 6, "frequency_cm-1": 31, "speed_km_per_s": 4.4, "lifetime_ps": 16, "percent_of_heat": 0.9}, {"branch": 1, "at": "q = (1/17, 1/17, 2/7)", "equivalent_wavevectors": 12, "frequency_cm-1": 30, "speed_km_per_s": 2.3, "lifetime_ps": 38, "percent_of_heat": 0.9}], "heat_capacity_weighted_anharmonic_linewidth_percent_of_frequency": 2.1, "cubic_forces_at_classical_thermal_displacements_percent_of_harmonic": 25, "four_phonon_percent_of_heat_carrying_phonons_scattering": 21, "tunnelling_percent_of_conductivity": 5}, "ground_state": {"method": "r²SCAN+rVV10", "program": "dft", "energy_above_hull_meV_per_atom": 9, "magnetic_order": "none"}, "notes_on_the_results": {"notes": ["The conductivity would be 40% higher without four-phonon scattering, and 2% lower in the relaxation-time approximation.", "Our own correction for the longest sound waves, which phono3py's mesh samples poorly, gives 4% of the conductivity.", "The grains' walls are taken to scatter every phonon. The conductivity in grains includes 0.21 W/(m K) of tunnelling, which was calculated again with the walls' scattering added to the modes' widths. The values by axis within one grain include tunnelling.", "Tunnelling isn't calculated again for the mean values without four-phonon scattering and with one isotope of each element, but is held at 0.21 W/(m K).", "By the fitted force constants, the lowest optical mode at Γ is 82 cm⁻¹, moving the atoms mostly perpendicular to c, with 62% of its kinetic energy on Sr and 38% on Se (38% on Se2); and the lowest mode of the waves that double the cell, at A, is 44 cm⁻¹, moving the atoms mostly perpendicular to c, with 55% of its kinetic energy on Sr and 45% on Se (30% on Se1 and 15% on Se2). A mode can be low because its atoms are heavy, so these shares needn't show which atom is held most loosely.", "A separate calculation of its harmonic spectrum, by frozen waves, found no imaginary mode at its own wavevectors."]}, "run_times": {"this_property": ["Drawing of randomly displaced supercells: 1 s on 4 vCPUs (AMD EPYC).", "r²SCAN+rVV10 single point, 94 runs: from 7 s (24 atoms, 12 k-points) to 26 s (30 atoms, 36 k-points) on 16 vCPUs (AMD EPYC), summing to 16 min.", "r²SCAN+rVV10 single point, 34 runs: from 13 s (18 atoms, 16 k-points) to 21 s (18 atoms, 18 k-points) on 4 vCPUs (AMD EPYC), summing to 9.1 min.", "r²SCAN DFPT permittivity and Born charges with their ground state (6 atoms, 81 k-points, further k-points of its own for the field's response): 26 s on 4 vCPUs (AMD EPYC).", "phono3py and FourPhonon, phonon Boltzmann transport with three-phonon scattering and randomly sampled four-phonon processes, after a fit of force constants to given forces (6 atoms, 2,023 three-phonon q-points): 2.6 min on 16 vCPUs (AMD EPYC).", "Together these used 5.7 vCPU-hours."]}}